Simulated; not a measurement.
{"formula": "Ge2SiO6", "space_group": "C2/c", "property": "point defect", "of": {"defect": "Si on Ge's site"}, "method": {"name": "r²SCAN supercell at one k-point, searched from several starting structures in PBEsol, corrected for its size, and set against HSE06's band edges", "program": "VASP 6.6.1, with our DFT code for the band edges and the permittivity, and pydefect 0.10.1 for the correction"}, "notes": ["Charges from +2 to −2 were calculated, in a supercell of 72 atoms whose images lie 10.6 Å apart. There, at one mean-value k-point, away from Γ, VASP relaxed 15 defect structures with PBEsol, and then, with r²SCAN, the best at each charge that the defect held. A relaxation stops, often at its first step in the second functional, once it is predicted to gain under 4 meV more in the first or 8 meV in the second, and that gain is counted. One that runs out of steps may have up to 50 meV left. The size correction (after Kumagai and Oba) uses a static permittivity of 4.0 to 5.1 by axis.", "An electron that might trap itself beside it wasn't sought. Only the nearest neighbours are listed, so longer bonds may be left out. HSE06 often makes so wide a gap too narrow, by a few tenths of an eV or, in the widest, by over 2 eV, so levels may lie further from one edge or both than is given, and one just inside the true gap may be missed. The edges' error also passes into the formation energies of charged states, and of those with a shallow or localised carrier.", "The remaining notes are on the crystal's structure and ground state.", "The crystal's structure is within 0.1 Å of space group Ibam.", "The gap in r²SCAN is typically 20 to 30% too narrow, by our tests."], "caution": "Some of these results are doubtful; see the notes after them.", "structure": {"cell": {"a": 10.689, "b": 11.198, "c": 5.162, "beta": 118.77}, "sites": [["Ge", "8f", 0.2495, 0.0839, 0.378], ["Si", "4e", 0, 0.2509, 0.25], ["O", "8f", 0.0983, 0.3329, 0.537], ["O", "8f", 0.0989, 0.169, 0.1604], ["O", "8f", 0.2485, 0.0496, 0.7076]], "relaxed_in": "r²SCAN", "starting_structure": "a calculated one from the Alexandria database"}, "values": {"host_band_gap_eV": 5.9, "stable_charges": [0], "transition_levels": [], "formation_energy_with_fermi_level_at_valence_band_top_eV": {"0": -0.37}, "formation_energy_with_fermi_level_in_mid_gap_eV": -0.37, "growth_for_these_energies": {"favours_the_defect": "most", "chemical_potentials_from_elements_at_0_K_eV": {"Si": -3.61, "Ge": 0.0}, "in_equilibrium_with": ["the phases into which the crystal would decompose, in its place", "solid GeO₂ from the Materials Project", "solid SiO₂ from the Materials Project"]}}, "ground_state": {"method": "r²SCAN", "program": "our DFT code", "energy_above_hull_meV_per_atom": 76, "magnetic_order": "none"}, "notes_on_the_results": {"notes": ["Its formation energy is below zero at every Fermi level, so either the crystal takes up this defect in bulk, or a competing phase that would limit it isn't listed.", "Aligned by the mean electrostatic potential, HSE06's valence-band top lies 0.87 eV below r²SCAN's, and its conduction-band bottom 0.36 eV above r²SCAN's, whose gap is 4.68 eV with the supercell's settings. Unless it is said below, a deep level stays put while those edges move, so its depth changes by that edge's shift.", "At a charge of 0, it has 4 O at 1.62 Å, where Ge had 4 O at 1.74 Å. At a charge of +1 the defect has the localised hole. 68% of its orbital is on one O, with 24% in all on three more O nearby. The first O's 2 bonds to Si, of 1.62 Å, lengthen by 0.09 Å.", "These energies put the crystal 76 meV per atom above its competing phases of other formulas, so it is taken as level with them, which narrows the chemical potentials' range or fixes them.", "The following capture's numbers are only for information, and aren't settled, since the energy of one of its two charges isn't. At a charge of +1 the defect can capture an electron from the conduction-band bottom, which frees 5.14 eV. The atoms then move, by 2.2 amu^½ Å in mass-weighted distance, and give 1.23 eV to phonons, so the emission peaks at 3.91 eV. Of that relaxation, 0.34 eV is the correction for the cell's size, mostly for the ions' polarisation beyond it. The motion and its forces are only those within the cell. By the forces that set off that motion, the phonons' mean energy is 88 meV, and so the Huang–Rhys factor is 14. That makes the band 0.77 eV wide at half its height in the cold, and 0.80 eV at 300 K. The two states' parabolas cross 3.1 eV up, which is the classical barrier to capture without light. Any error in HSE06's gap passes into these energies.", "A hole traps itself beside it by 0.76 eV, and in the perfect crystal by 0.78 eV, so the defect hardly binds it, and the energy and levels at a charge of +1 aren't counted.", "These numbers aren't settled, and are only for information. With the Fermi level at the valence-band top, the formation energy came out at −1.13 eV at a charge of +1. A localised carrier's energy is from an orbital of the distorted cell without it, and moves with its band edge from r²SCAN to HSE06. Counted from the valence-band top, the runs put the level (+1/0) at 0.76 eV.", "O₂ is taken as no richer than at 1000 K and 1 bar, and all else is at 0 K. No growth is in equilibrium with so unstable a crystal. Its own atoms' chemical potentials are on average 0.08 eV higher than those that are used, and one element's may be many times that, which would shift the formation energies, but not the levels."], "on_the_method": {"known_error": "This sort of defect wasn't checked systematically, but donors' levels deeper than 0.1 eV were 0.4 eV from measured ones on average, and anion vacancies' 0.6 eV; formation energies were 0.5 eV off for Schottky and Frenkel pairs, nearly all in halides, and a like calculation of neutral oxygen vacancies was 0.8 eV off."}}, "run_times": {"this_property": ["Our DFT code, r²SCAN single point, 2 runs (18 atoms): 11 s (45 k-points) and 33 s (144 k-points) on 4 vCPUs (Intel Xeon).", "Our DFT code, HSE06 single point with band energies (18 atoms, 18 k-points, bands at 1 k-point): 44 s on 16 vCPUs (AMD EPYC).", "Our DFT code, r²SCAN single point with band energies (18 atoms, 81 k-points, bands at 4 k-points): 22 s on 4 vCPUs (Intel Xeon Platinum 8488C).", "Our DFT code, r²SCAN DFPT Γ-point phonons, permittivity and Born charges with their ground state (18 atoms, 45 k-points, further k-points of its own for the field's response): 25 s on 16 vCPUs (AMD EPYC).", "pydefect, finite-size charge corrections, 17 runs: 3 to 6 s each on 4 vCPUs (AMD EPYC), summing to 61 s.", "Its runs, timed or not, include those on the perfect crystal, and any on an element, but not those behind its hull of competing phases."]}}